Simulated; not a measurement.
{"formula": "Ag5SbS4", "space_group": "Cmc2_1", "property": "relaxed structure and ground state", "method": {"name": "PBEsol", "program": "VASP 6.6.1", "in_general": "The crystal is relaxed with density functional theory in VASP, a plane-wave PAW code, using PBEsol, a GGA functional, with spin. DFT starts from a learned potential's guess (PET-MAD or PET-OMat) where that lies near the starting structure, and from the starting structure too where the guess goes far. A few collinear magnetic orders are tried wherever a moment survives, and the relaxation keeps the starting symmetry unless such an order lowers it. All this is at 0 K, for perfectly ordered crystals, without zero-point energy, spin–orbit coupling, a Hubbard U or long-range dispersion forces. VASP gives the energies, forces and stresses, and our own optimiser moves the atoms and the cell, with the stress corrected for the finite cutoff."}, "values": {"volume_Å3_per_atom": 19.78, "density_g_per_cm3": 6.63, "formation_energy_eV_per_atom": -0.099, "band_gap_eV": 0.61, "least_direct_gap_eV": 0.63, "magnetic_order": "none"}, "structure": {"cell": {"a": 7.686, "b": 12.303, "c": 8.366}, "sites": [["Ag", "4a", 0, 0.1588, 0], ["Ag", "8b", 0.1912, 0.0668, 0.2965], ["Ag", "8b", 0.1845, 0.3776, 0.1225], ["Sb", "4a", 0, 0.329, 0.5452], ["S", "4a", 0, 0.0306, 0.6011], ["S", "4a", 0, 0.4853, 0.928], ["S", "8b", 0.2347, 0.2662, 0.3659]], "relaxed_in": "PBEsol", "starting_structure": "a measured one from the Crystallography Open Database", "before_relaxation": {"space_group": "Cmc2_1", "cell": {"a": 7.833, "b": 12.458, "c": 8.527}, "sites": [["Ag", "4a", 0, 0.1451, 0], ["Ag", "8b", 0.1861, 0.0648, 0.3393], ["Ag", "8b", 0.1856, 0.3769, 0.1554], ["Sb", "4a", 0, 0.3309, 0.5687], ["S", "4a", 0, 0.0276, 0.6461], ["S", "4a", 0, 0.4858, 0.964], ["S", "8b", 0.2294, 0.267, 0.4008]]}}, "measured": ["Measured at an unlisted temperature: a = 7.833 Å, b = 12.458 Å and c = 8.527 Å (Leitl et al., Mineralogical Magazine, 2009; COD 9013429). The relaxed volume is 4.9% smaller. In the measured cell, the relaxed fractional coordinates put the farthest atom 0.33 Å from its measured place."], "notes_on_the_results": {"notes": ["Relaxed Ag₅SbS₄: space group Cmc2_1, 20 atoms in the primitive cell, 19.78 Å³ per atom, 6.63 g/cm³", "Neighbours: Ag1 has 3 S (1 at 2.48 and 2 at 2.50 Å) and 4 Ag (2 at 3.10 and 2 at 3.21 Å). Ag2 has 4 S at 2.50 to 2.97 Å and 4 Ag at 2.91 to 3.10 Å. Ag3 has 4 S at 2.48 to 2.85 Å and 4 Ag at 2.84 to 3.21 Å [1 more S at 3.37 Å]. Sb has 3 S (2 at 2.47 and 1 at 2.49 Å) [SbS₃ trigonal pyramid]. S1 has 7 Ag at 2.48 to 2.97 Å. S2 has 1 Sb at 2.49 Å and 4 Ag (2 at 2.53 and 2 at 2.69 Å). S3 has 1 Sb at 2.47 Å and 4 Ag (3 at 2.48 to 2.54 and 1 at 2.85 Å). The shortest Ag–Sb distance is 3.42 Å.", "Formation energy: −0.099 eV per atom, from fcc Ag (space group Fm-3m), rhombohedral Sb (space group R-3m) and orthorhombic S₈ (space group Fddd).", "Magnetism: no moments survive from a start with parallel spins.", "Band gap (PBEsol): 0.61 eV, indirect, from a point near k = (0, 1, 0.42) to Γ. The least direct gap is 0.63 eV, at Γ. Here k is in the reciprocal axes of the conventional cell."]}, "run_times": {"this_calculation": ["VASP, PBEsol single point, 3 runs (20 atoms): from 84 s (16 k-points, spin-polarised, light settings) to 3.2 min (64 k-points) on 32 vCPUs (Intel Xeon), summing to 6.1 min.", "The learned potential PET-OMat, finite-difference Hessian to precondition DFT's relaxation (20 atoms): 11 s on 4 vCPUs (Intel Xeon).", "VASP, PBEsol relaxation (20 atoms, 36 k-points, 6 steps): 6.4 min on 32 vCPUs (AMD EPYC).", "VASP, PBEsol single point with band energies (20 atoms, 48 k-points, bands at 115 k-points): 8.1 min on 32 vCPUs (Intel Xeon).", "Together these used 11 vCPU-hours."]}}